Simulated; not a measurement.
{"formula": "Li3CePa2Se6", "space_group": "C2/m", "property": "band gap", "method": {"name": "HSE06, without phonons or spin–orbit coupling", "program": "dft", "known_error": "In our tests HSE06 gave no result for about one crystal in 500."}, "notes": ["The remaining notes are on the crystal's structure and ground state.", "Few compounds of Pa have been made, so a missing competing phase is likelier than usual.", "r²SCAN leaves the 4f electron of trivalent Ce at the Fermi level, which can make an insulator a metal. A partly filled 4f shell has several states in r²SCAN, and a calculation can end in one that is up to 0.1 eV per atom above the lowest.", "A partly filled 5f shell has several states in r²SCAN, and a calculation can end in one that is up to 0.1 eV per atom above the lowest, with another gap and another ranking of the magnetic orders.", "r²SCAN puts the filled 5f levels of protactinium too high and the empty ones too low, which can close a gap.", "r²SCAN can give a metal moments that are too large, or that the real one lacks, and can choose the wrong order."], "caution": "The crystal's structure or ground state is in some doubt; see the notes after the results.", "structure": {"cell": {"a": 7.111, "b": 12.266, "c": 7.062, "beta": 109.47}, "sites": [["Li", "2a", 0, 0, 0], ["Li", "4g", 0, 0.3333, 0], ["Ce", "2d", 0, 0.5, 0.5], ["Pa", "4h", 0, 0.1606, 0.5], ["Se", "4i", 0.2521, 0, 0.7714], ["Se", "8j", 0.2446, 0.1731, 0.2426]], "relaxed_in": "r²SCAN", "starting_structure": "a calculated one from the Alexandria database"}, "values": {"band_gap_eV": null}, "ground_state": {"method": "r²SCAN", "program": "dft", "energy_above_hull_meV_per_atom": 43, "band_gap_eV": 0.0, "band_gap_with_spin_orbit_eV": 0.0, "magnetic_order": "antiferromagnetic"}, "notes_on_the_results": {"notes": ["HSE06 gave no result. The run of HSE06 didn't finish.", "The remaining notes are on the crystal's structure and ground state.", "The ground state's moments on protactinium are the spins alone, without the orbital moments that spin–orbit coupling brings. The real moments on protactinium, and their order, may be quite different, or they may vanish.", "Spin–orbit coupling takes the ground state's density of states at the Fermi level from 0.33 to 0.40 per eV per atom."]}, "run_times": {"this_property": ["HSE06 single point with band energies, unfinished, 2 runs (24 atoms, 30 k-points, bands at 9 k-points, spin-polarised): 10 h each on 32 vCPUs (Intel Xeon).", "PBEsol+U single point, 9 runs (24 atoms, 4 k-points, spin-polarised): 35 s to 12 min each on 4 vCPUs (Intel Xeon), summing to 67 min.", "PBEsol+U search for the lowest filling of the orbitals (24 atoms, 4 k-points, spin-polarised, light settings): 14 min on 4 vCPUs (Intel Xeon).", "PBEsol+U single point, with its SCF unconverged, 2 runs (24 atoms, 4 k-points, spin-polarised): 1.9 to 11 min each on 4 vCPUs (Intel Xeon).", "HSE06 single point with band energies, with its SCF unconverged, 4 runs (24 atoms, 30 k-points, bands at 9 k-points, spin-polarised): 9.3 to 30 min each on 32 vCPUs (Intel Xeon), summing to 65 min.", "Together these used 681 vCPU-hours."]}}